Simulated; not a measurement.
{"formula": "BaPtSn3", "space_group": "I4mm", "property": "surface energy and work function", "of": {"face": "(1 0 1)", "terminations": ["Sn, with Pt at 0.45 Å beneath it as cut", "Ba, with Sn at 1.14 Å and Sn at 1.87 Å beneath it as cut"]}, "method": {"name": "r²SCAN on a slab", "program": "dft", "known_error": "In our r²SCAN tests, work functions were 0.2 eV too low on average and up to 0.7 (37 faces of 16 crystals), and five elements' mean surface energies within 21% of measurement; compounds' are untested."}, "notes": ["The surface stress is rough: in our test on one face of a metal, it went from 0.8 to 1.9 N/m with the mesh and the thickness.", "The cut breaks 19.9 Ba–Sn (3.62 to 3.73 Å), 10.0 Ba–Pt (3.87 to 3.88 Å), 10.0 Sn–Sn (3.07 to 3.49 Å) and 3.3 Pt–Sn (2.70 Å) bonds per nm², for the two new faces together.", "The slab's two sides differ, so its energy and stress are their means, and any pair of numbers is in the order of the terminations.", "The slab is bare and stoichiometric. A learned potential (PET-OMat) chose its cut and starting positions, from which r²SCAN relaxed it, with its middle held. A reconstruction may have been missed, and no other thickness was tried.", "The values leave out spin–orbit coupling."], "values": {"mean_surface_energy_J_per_m2": 0.78, "work_function_eV": [4.51, 2.1], "mean_tensile_surface_stress_averaged_over_directions_N_per_m": 0.9, "outer_atoms_move_out_from_slab_middle_A": [{"Sn": -0.03}, {"Ba": -0.35}]}, "structure": {"cell": {"a": 4.937, "c": 11.144}, "sites": [["Ba", "2a", 0, 0, 0], ["Pt", "2a", 0, 0, 0.3474], ["Sn", "2a", 0, 0, 0.5851], ["Sn", "4b", 0, 0.5, 0.2486]], "relaxed_in": "r²SCAN", "starting_structure": "a calculated one from the Materials Project", "slab": {"atoms": 15, "thickness_A": 13.5, "surface_cell": {"a": 4.94, "b": 6.58, "gamma": 112.1}}}, "ground_state": {"method": "r²SCAN", "program": "dft", "energy_above_hull_meV_per_atom": 0, "magnetic_order": "none"}, "notes_on_the_results": {"notes": ["Another cut of this face gives 0.71 J/m², as the mean of its two sides."]}, "run_times": {"this_property": ["The learned potential PET-OMat, first guess at the structure, which DFT may not use (5 atoms): 10 s on 4 vCPUs (Intel Xeon).", "The learned potential PET-OMat, screening and relaxations of candidate slabs, 3 runs (at most 112 atoms): from 30 s (1 face) to 2.2 min (12 faces) on 16 vCPUs (AMD EPYC), summing to 3.2 min.", "r²SCAN relaxation in a fixed cell, 5 runs (cell with vacuum): from 16 s (15 atoms, 64 k-points, 4 steps) to 88 s (25 atoms, 36 k-points, 5 steps) on 16 vCPUs (AMD EPYC), summing to 4.5 min.", "r²SCAN single point, 6 runs: from 39 s (10 atoms, 768 k-points) to 93 s (30 atoms, 54 k-points, cell with vacuum) on 16 vCPUs (AMD EPYC), summing to 5.9 min.", "r²SCAN single point, 4 runs: from 32 s (15 atoms, 121 k-points, cell with vacuum) to 2.0 min (5 atoms, 1,584 k-points) on 4 vCPUs (AMD EPYC), summing to 4.9 min.", "Together these used 4.0 vCPU-hours.", "These runs were for 5 cuts of its faces together."]}}